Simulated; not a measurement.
{"series": "The ions of WCl₆₋ₙ(OiPr)ₙ, in the gas", "what_changes": "the number of Cl ligands that OiPr replaces, n", "about": "These values are gathered from the members' own records, and the series may have further members that aren't given here. A pair of members is compared in the methods that have both. The methods disagree on it if two put it in opposite orders, each by more than any stated margin, and it's otherwise too close to tell if one is within that margin. Signs are counted likewise. A percentage is null where the mean size is within the margin. Agreement between methods doesn't show that they're right.", "quantities": [{"quantity": "the vertical ionisation energy, in eV", "methods_and_checks": ["Single points in PySCF, in a triple-zeta basis with diffuse functions (quadruple zeta for CCSD(T)), on ωB97X-D3(BJ) structures, with a shared spin–orbit shift and, unless the value is vertical, zero-point energy. A member may never have been made. The check that follows covers only the members that are marked as within it. On 24 measured vertical ionisation energies of transition metals' compounds (d⁰ and d¹⁰ halides and oxides, metallocenes and two carbonyls), ωB97M-V is off by a mean of 0.22 eV (2.3%), which passes the limit of 5% that was set beforehand, as do its trends."], "members": [{"member": "WCl6", "ωB97M-V": 11.26, "PBE0-D3(BJ)": 10.8, "r²SCAN-D4": 10.53, "B2GP-PLYP-D3(BJ)": 11.09, "CCSD(T)": 11.06}, {"member": "WCl5(OiPr)", "ωB97M-V": 10.6, "PBE0-D3(BJ)": 10.19, "r²SCAN-D4": 9.86, "B2GP-PLYP-D3(BJ)": 10.41}, {"member": "WCl4(OiPr)2", "ωB97M-V": 10.31, "PBE0-D3(BJ)": 9.84, "r²SCAN-D4": 9.53, "B2GP-PLYP-D3(BJ)": 10.11}], "agreement": {"margin": 0.05, "all methods": {"on_each_member's_sign": {"agree": 3, "disagree": 0}, "on_each_pair's_order": {"agree": 3, "disagree": 0}}, "PBE0-D3(BJ) against ωB97M-V": {"on_each_member's_sign": {"agree": 3, "disagree": 0}, "on_each_pair's_order": {"agree": 3, "disagree": 0}, "mean_difference": -0.447, "mean_absolute_difference_as_percent_of_the_mean_size": 4.2, "mean_absolute_difference_in_changes_between_members_as_percent_of_their_mean_size": 6.3}, "r²SCAN-D4 against ωB97M-V": {"on_each_member's_sign": {"agree": 3, "disagree": 0}, "on_each_pair's_order": {"agree": 3, "disagree": 0}, "mean_difference": -0.75, "mean_absolute_difference_as_percent_of_the_mean_size": 7.0, "mean_absolute_difference_in_changes_between_members_as_percent_of_their_mean_size": 5.3}, "B2GP-PLYP-D3(BJ) against ωB97M-V": {"on_each_member's_sign": {"agree": 3, "disagree": 0}, "on_each_pair's_order": {"agree": 3, "disagree": 0}, "mean_difference": -0.187, "mean_absolute_difference_as_percent_of_the_mean_size": 1.7, "mean_absolute_difference_in_changes_between_members_as_percent_of_their_mean_size": 3.2}}}, {"quantity": "the adiabatic ionisation energy, in eV", "methods_and_checks": ["Single points in PySCF, in a triple-zeta basis with diffuse functions (quadruple zeta for CCSD(T)), on ωB97X-D3(BJ) structures, with a shared spin–orbit shift and, unless the value is vertical, zero-point energy. A member may never have been made. Each ion has the lowest form that any start reached. Other isomers weren't searched for, and may lie lower. The check that follows covers only the members that are marked as within it. On 23 measured adiabatic ionisation energies of transition metals' compounds (small oxides, carbonyls, Cp compounds and three monofluorides), ωB97M-V is off by a mean of 0.22 eV (2.9%), which passes the limit of 5% that was set beforehand, as do its trends."], "members": [{"member": "WCl6", "ωB97M-V": 10.16, "PBE0-D3(BJ)": 10.06, "r²SCAN-D4": 10.06, "B2GP-PLYP-D3(BJ)": 10.13, "CCSD(T)": 10.2}, {"member": "WCl5(OiPr)", "note": "In ωB97M-V the form found of WCl5(OiPr)⁺ lies 1.26 eV above WCl5 and OiPr⁺ (rearranged), so it's at best metastable, and a loose complex of those would be lower.", "ωB97M-V": 9.56, "PBE0-D3(BJ)": 9.45, "r²SCAN-D4": 9.44, "B2GP-PLYP-D3(BJ)": 9.54}, {"member": "WCl4(OiPr)2", "note": "In ωB97M-V the form found of WCl4(OiPr)2⁺ lies 0.84 eV above WCl4(OiPr) and OiPr⁺ (rearranged), so it's at best metastable, and a loose complex of those would be lower.", "ωB97M-V": 9.2, "PBE0-D3(BJ)": 9.02, "r²SCAN-D4": 9.01, "B2GP-PLYP-D3(BJ)": 9.11}], "agreement": {"margin": 0.05, "all methods": {"on_each_member's_sign": {"agree": 3, "disagree": 0}, "on_each_pair's_order": {"agree": 3, "disagree": 0}}, "PBE0-D3(BJ) against ωB97M-V": {"on_each_member's_sign": {"agree": 3, "disagree": 0}, "on_each_pair's_order": {"agree": 3, "disagree": 0}, "mean_difference": -0.13, "mean_absolute_difference_as_percent_of_the_mean_size": 1.3, "mean_absolute_difference_in_changes_between_members_as_percent_of_their_mean_size": 8.3}, "r²SCAN-D4 against ωB97M-V": {"on_each_member's_sign": {"agree": 3, "disagree": 0}, "on_each_pair's_order": {"agree": 3, "disagree": 0}, "mean_difference": -0.137, "mean_absolute_difference_as_percent_of_the_mean_size": 1.4, "mean_absolute_difference_in_changes_between_members_as_percent_of_their_mean_size": 9.4}, "B2GP-PLYP-D3(BJ) against ωB97M-V": {"on_each_member's_sign": {"agree": 3, "disagree": 0}, "on_each_pair's_order": {"agree": 3, "disagree": 0}, "mean_difference": -0.0467, "mean_absolute_difference_as_percent_of_the_mean_size": 0.5, "mean_absolute_difference_in_changes_between_members_as_percent_of_their_mean_size": 7.3}}}, {"quantity": "the adiabatic electron affinity, in eV", "methods_and_checks": ["Single points in PySCF, in a triple-zeta basis with diffuse functions (quadruple zeta for CCSD(T)), on ωB97X-D3(BJ) structures, with a shared spin–orbit shift and, unless the value is vertical, zero-point energy. A member may never have been made. Each ion has the lowest form that any start reached. Other isomers weren't searched for, and may lie lower. The check that follows covers only the members that are marked as within it. On 36 measured adiabatic electron affinities of transition metals' compounds (mostly oxides and carbonyls, with only two halides), ωB97M-V is off by a mean of 0.20 eV (9.8%), which passes the limit of 12% that was set beforehand, as do its trends."], "members": [{"member": "WCl6", "ωB97M-V": 4.44, "PBE0-D3(BJ)": 4.06, "r²SCAN-D4": 3.84, "B2GP-PLYP-D3(BJ)": 3.96, "CCSD(T)": 4.19}, {"member": "WCl5(OiPr)", "note": "ωB97M-V lies 0.40 eV outside the other functionals' range for this value, so the main value is unsure. In smaller compounds of transition metals where it did so, CCSD(T) usually lay towards the others.", "ωB97M-V": 3.99, "PBE0-D3(BJ)": 3.59, "r²SCAN-D4": 3.37, "B2GP-PLYP-D3(BJ)": 3.5}, {"member": "WCl4(OiPr)2", "note": "ωB97M-V lies 0.38 eV outside the other functionals' range for this value, so the main value is unsure. In smaller compounds of transition metals where it did so, CCSD(T) usually lay towards the others.", "ωB97M-V": 3.63, "PBE0-D3(BJ)": 3.25, "r²SCAN-D4": 3.03, "B2GP-PLYP-D3(BJ)": 3.15}], "agreement": {"margin": 0.05, "all methods": {"on_each_member's_sign": {"agree": 3, "disagree": 0}, "on_each_pair's_order": {"agree": 3, "disagree": 0}}, "PBE0-D3(BJ) against ωB97M-V": {"on_each_member's_sign": {"agree": 3, "disagree": 0}, "on_each_pair's_order": {"agree": 3, "disagree": 0}, "mean_difference": -0.387, "mean_absolute_difference_as_percent_of_the_mean_size": 9.6, "mean_absolute_difference_in_changes_between_members_as_percent_of_their_mean_size": 2.5}, "r²SCAN-D4 against ωB97M-V": {"on_each_member's_sign": {"agree": 3, "disagree": 0}, "on_each_pair's_order": {"agree": 3, "disagree": 0}, "mean_difference": -0.607, "mean_absolute_difference_as_percent_of_the_mean_size": 15.1, "mean_absolute_difference_in_changes_between_members_as_percent_of_their_mean_size": 2.5}, "B2GP-PLYP-D3(BJ) against ωB97M-V": {"on_each_member's_sign": {"agree": 3, "disagree": 0}, "on_each_pair's_order": {"agree": 3, "disagree": 0}, "mean_difference": -0.483, "mean_absolute_difference_as_percent_of_the_mean_size": 12.0, "mean_absolute_difference_in_changes_between_members_as_percent_of_their_mean_size": 1.2}}}, {"quantity": "the peak of the total cross section for ionisation by electrons, in Å²", "methods_and_checks": ["The binary-encounter-Bethe (BEB) model, on PySCF's Hartree–Fock orbitals with its threshold moved to DFT's ionisation energy, or on G₀W₀'s levels from ωB97X-D3(BJ). Both have core potentials beyond Ne. On 1 measured peak cross section of a transition metal's compound, BEB on Hartree–Fock's levels is off by 0.30 Å² (2.0%), but that is too few to judge."], "members": [{"member": "WCl6", "BEB on Hartree–Fock's levels": 21.6, "BEB on G₀W₀'s levels": 25.3}, {"member": "WCl5(OiPr)", "BEB on Hartree–Fock's levels": 27.8, "BEB on G₀W₀'s levels": 32.3}, {"member": "WCl4(OiPr)2", "BEB on Hartree–Fock's levels": 33.5, "BEB on G₀W₀'s levels": 39.7}], "agreement": {"BEB on G₀W₀'s levels against BEB on Hartree–Fock's levels": {"on_each_member's_sign": {"agree": 3, "disagree": 0}, "on_each_pair's_order": {"agree": 3, "disagree": 0}, "mean_difference": 4.8, "mean_absolute_difference_as_percent_of_the_mean_size": 17.4, "mean_absolute_difference_in_changes_between_members_as_percent_of_their_mean_size": 21.0}}}, {"quantity": "the mean static electronic polarisability, in Å³", "methods_and_checks": ["ωB97M-V without its VV10 term, in PySCF, with all electrons in x2c-TZVPPall and diffuse functions. The polarisability is the electronic part alone, from the dipole in small static fields. The check that follows covers only the members that are marked as within it. On 16 measured polarisabilities (of hydrides, halides, three metallocenes and OsO4), ωB97M-V is off by a mean of 0.31 Å³ (3.6%), which passes the limit of 6% that was set beforehand, as do its trends."], "members": [{"member": "WCl6", "ωB97M-V": 21.4}, {"member": "WCl5(OiPr)", "ωB97M-V": 25.5}, {"member": "WCl4(OiPr)2", "ωB97M-V": 29.5}]}]}